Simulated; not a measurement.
{"formula": "C13H15N2O5PS", "space_group": "P-1", "property": "electric field gradients and quadrupole couplings", "method": {"name": "r²SCAN+rVV10", "program": "dft", "known_error": "In our tests on 74 crystals, 83 quadrupole couplings of various elements lay typically 10% from the measured ones, and within 25% four times in five, though small ones can be far off."}, "notes": ["The gradients are for atoms at rest. Vzz is the tensor's principal value of largest size. A coupling is the size of eQVzz/h, for the isotope's tabulated quadrupole moment Q (Stone, IAEA, INDC(NDS)-0833, 2021). A site's number counts its element's sites in the structure's order.", "Our tests had no ²H, and no ¹⁴N in a molecule. Where water or a CH₃, NH₃ or NH₄ group turns, a measured coupling is an average, and can be far smaller.", "The remaining notes are on the crystal's structure and ground state.", "In a crystal of molecules, the gap in r²SCAN+rVV10 was typically 35 to 45% narrower than by G₀W₀ in our tests."], "caution": "Some of these results are doubtful; see the notes after them.", "structure": {"cell": {"a": 7.103, "b": 7.475, "c": 15.515, "alpha": 92.91, "beta": 101.5, "gamma": 114.84}, "sites": [["C", "2i", 0.0939, 0.1018, 0.2416], ["C", "2i", 0.1243, 0.6753, 0.8708], ["C", "2i", 0.1036, 0.8219, 0.31], ["C", "2i", 0.1304, 0.0132, 0.3233], ["C", "2i", 0.1964, 0.1191, 0.4133], ["C", "2i", 0.204, 0.8096, 0.4611], ["C", "2i", 0.2728, 0.2834, 0.0156], ["C", "2i", 0.2351, 0.0051, 0.4828], ["C", "2i", 0.2431, 0.6978, 0.5251], ["C", "2i", 0.3071, 0.0898, 0.5727], ["C", "2i", 0.3129, 0.7849, 0.6134], ["C", "2i", 0.3446, 0.9805, 0.6373], ["C", "2i", 0.43, 0.8937, 0.1174], ["H", "2i", 0.0555, 0.7381, 0.2441], ["H", "2i", 0.1202, 0.5673, 0.9158], ["H", "2i", 0.1493, 0.3549, 0.3218], ["H", "2i", 0.1742, 0.8209, 0.9095], ["H", "2i", 0.1778, 0.155, 0.0441], ["H", "2i", 0.2139, 0.2584, 0.9437], ["H", "2i", 0.2372, 0.6836, 0.8309], ["H", "2i", 0.2225, 0.5486, 0.5049], ["H", "2i", 0.3338, 0.2424, 0.5898], ["H", "2i", 0.3925, 0.8669, 0.0448], ["H", "2i", 0.3467, 0.701, 0.6643], ["H", "2i", 0.4413, 0.3144, 0.0339], ["H", "2i", 0.4004, 0.0482, 0.7065], ["H", "2i", 0.4111, 1.024, 0.14], ["H", "2i", 0.4072, 0.0869, 0.8555], ["P", "2i", 0.3034, 0.5274, 0.1522], ["O", "2i", 0.0565, 0.0153, 0.1662], ["O", "2i", 0.1349, 0.7186, 0.3739], ["O", "2i", 0.251, 0.4569, 0.0482], ["O", "2i", 0.2209, 0.292, 0.4315], ["O", "2i", 0.2803, 0.7293, 0.1492], ["N", "2i", 0.0881, 0.3929, 0.1883], ["N", "2i", 0.1038, 0.2862, 0.2574], ["S", "2i", 0.4325, 0.4556, 0.7774]], "relaxed_in": "r²SCAN+rVV10", "starting_structure": "a measured one from the Crystallography Open Database"}, "values": {"sites": {"C1": {"Vzz_1e21_V_per_m2": 3.25, "asymmetry": 0.4}, "C2": {"Vzz_1e21_V_per_m2": 3.4, "asymmetry": 0.09}, "C3": {"Vzz_1e21_V_per_m2": -4.67, "asymmetry": 0.28}, "C4": {"Vzz_1e21_V_per_m2": 0.96, "asymmetry": 0.92}, "C5": {"Vzz_1e21_V_per_m2": 4.07, "asymmetry": 0.23}, "C6": {"Vzz_1e21_V_per_m2": -3.98, "asymmetry": 0.54}, "C7": {"Vzz_1e21_V_per_m2": 5.46, "asymmetry": 0.09}, "C8": {"Vzz_1e21_V_per_m2": 1.98, "asymmetry": 0.31}, "C9": {"Vzz_1e21_V_per_m2": 2.8, "asymmetry": 0.38}, "C10": {"Vzz_1e21_V_per_m2": 3.29, "asymmetry": 0.22}, "C11": {"Vzz_1e21_V_per_m2": 3.41, "asymmetry": 0.01}, "C12": {"Vzz_1e21_V_per_m2": 2.97, "asymmetry": 0.09}, "C13": {"Vzz_1e21_V_per_m2": 5.04, "asymmetry": 0.08}, "H1": {"Vzz_1e21_V_per_m2": 2.76, "asymmetry": 0.07, "isotope": "2H", "quadrupole_coupling_size_MHz": 0.191, "highest_NQR_line_MHz": 0.146}, "H2": {"Vzz_1e21_V_per_m2": 2.7, "asymmetry": 0.09, "isotope": "2H", "quadrupole_coupling_size_MHz": 0.187, "highest_NQR_line_MHz": 0.144}, "H3": {"Vzz_1e21_V_per_m2": 2.99, "asymmetry": 0.22, "isotope": "2H", "quadrupole_coupling_size_MHz": 0.206, "highest_NQR_line_MHz": 0.166}, "H4": {"Vzz_1e21_V_per_m2": 2.71, "asymmetry": 0.06, "isotope": "2H", "quadrupole_coupling_size_MHz": 0.187, "highest_NQR_line_MHz": 0.143}, "H5": {"Vzz_1e21_V_per_m2": 2.62, "asymmetry": 0.1, "isotope": "2H", "quadrupole_coupling_size_MHz": 0.181, "highest_NQR_line_MHz": 0.14}, "H6": {"Vzz_1e21_V_per_m2": 2.69, "asymmetry": 0.11, "isotope": "2H", "quadrupole_coupling_size_MHz": 0.186, "highest_NQR_line_MHz": 0.145}, "H7": {"Vzz_1e21_V_per_m2": 2.73, "asymmetry": 0.08, "isotope": "2H", "quadrupole_coupling_size_MHz": 0.189, "highest_NQR_line_MHz": 0.145}, "H8": {"Vzz_1e21_V_per_m2": 2.72, "asymmetry": 0.07, "isotope": "2H", "quadrupole_coupling_size_MHz": 0.188, "highest_NQR_line_MHz": 0.144}, "H9": {"Vzz_1e21_V_per_m2": 2.83, "asymmetry": 0.03, "isotope": "2H", "quadrupole_coupling_size_MHz": 0.196, "highest_NQR_line_MHz": 0.148}, "H10": {"Vzz_1e21_V_per_m2": 2.75, "asymmetry": 0.09, "isotope": "2H", "quadrupole_coupling_size_MHz": 0.19, "highest_NQR_line_MHz": 0.147}, "H11": {"Vzz_1e21_V_per_m2": 2.81, "asymmetry": 0.05, "isotope": "2H", "quadrupole_coupling_size_MHz": 0.194, "highest_NQR_line_MHz": 0.148}, "H12": {"Vzz_1e21_V_per_m2": 2.73, "asymmetry": 0.1, "isotope": "2H", "quadrupole_coupling_size_MHz": 0.188, "highest_NQR_line_MHz": 0.146}, "H13": {"Vzz_1e21_V_per_m2": 2.92, "asymmetry": 0.05, "isotope": "2H", "quadrupole_coupling_size_MHz": 0.202, "highest_NQR_line_MHz": 0.154}, "H14": {"Vzz_1e21_V_per_m2": 2.73, "asymmetry": 0.09, "isotope": "2H", "quadrupole_coupling_size_MHz": 0.188, "highest_NQR_line_MHz": 0.145}, "H15": {"Vzz_1e21_V_per_m2": 2.64, "asymmetry": 0.09, "isotope": "2H", "quadrupole_coupling_size_MHz": 0.183, "highest_NQR_line_MHz": 0.141}, "P": {"Vzz_1e21_V_per_m2": -3.94, "asymmetry": 0.59}, "O1": {"Vzz_1e21_V_per_m2": -14.3, "asymmetry": 0.31, "isotope": "17O", "quadrupole_coupling_size_MHz": 8.87, "highest_NQR_line_MHz": 2.61}, "O2": {"Vzz_1e21_V_per_m2": 14.5, "asymmetry": 0.07, "isotope": "17O", "quadrupole_coupling_size_MHz": 8.96, "highest_NQR_line_MHz": 2.69}, "O3": {"Vzz_1e21_V_per_m2": 15.3, "asymmetry": 0.69, "isotope": "17O", "quadrupole_coupling_size_MHz": 9.47, "highest_NQR_line_MHz": 2.64}, "O4": {"Vzz_1e21_V_per_m2": -15.7, "asymmetry": 0.12, "isotope": "17O", "quadrupole_coupling_size_MHz": 9.73, "highest_NQR_line_MHz": 2.91}, "O5": {"Vzz_1e21_V_per_m2": 15.8, "asymmetry": 0.69, "isotope": "17O", "quadrupole_coupling_size_MHz": 9.81, "highest_NQR_line_MHz": 2.73}, "N1": {"Vzz_1e21_V_per_m2": -14.0, "asymmetry": 0.42, "Vzz_axis": "at 85° to its shortest bond (to N)", "isotope": "14N", "quadrupole_coupling_size_MHz": 6.92, "highest_NQR_line_MHz": 5.93}, "N2": {"Vzz_1e21_V_per_m2": -10.3, "asymmetry": 0.85, "Vzz_axis": "at 84° to the line to its nearest atom, an H", "isotope": "14N", "quadrupole_coupling_size_MHz": 5.09, "highest_NQR_line_MHz": 4.89}, "S": {"Vzz_1e21_V_per_m2": 17.2, "asymmetry": 0.07, "isotope": "33S", "quadrupole_coupling_size_MHz": 28.9, "highest_NQR_line_MHz": 14.5}}}, "ground_state": {"method": "r²SCAN+rVV10", "program": "dft", "energy_above_hull_meV_per_atom": 286, "magnetic_order": "none"}, "notes_on_the_results": {"notes": ["By Löwdin's projections, N1's p orbital along the axis of Vzz holds 1.77 electrons, and the two across it 1.15 each on average; N2's p orbital along the axis of Vzz holds 1.64 electrons, and the two across it 1.17 each on average. These counts move charge from anions to cations, so they compare only between sites with like neighbours, and to about 0.03 electron. In our tests such counts followed large changes of a gradient, but not always those of about 10%.", "Where the asymmetry is near 1, Vzz's sign and axis say little.", "The remaining notes are on the crystal's structure and ground state.", "The crystal's relaxation moved far from the starting structure.", "Its volume ends 7% smaller than in the measured structure from which it began. The calculation leaves out thermal and zero-point expansion."]}, "run_times": {"this_property": ["r²SCAN+rVV10 single point with electric field gradients (74 atoms, 60 k-points): 45 s on 16 vCPUs (Intel Xeon).", "r²SCAN+rVV10 single point (74 atoms, 60 k-points): 1.9 min on 16 vCPUs (Intel Xeon).", "Together these used 43 vCPU-minutes."]}}